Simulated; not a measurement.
{"formula": "Ba2GaGe3", "space_group": "Fmmm", "property": "optical response and colour of a metal", "method": {"name": "r²SCAN", "program": "dft", "known_error": "In our tests on 21 metals, its reflectance near 633 nm missed the measured one by 4 percentage points in the median, but by 19 to 28 in copper, TiN and AuAl₂, and in an earlier test by 38 in VN."}, "notes": ["The spectrum is that of independent particles, without local fields or spin–orbit coupling. The free electrons' damping isn't calculated, but taken as 0.1 eV. The transitions between bands are smeared by 0.1 eV, and their lifetimes, which would smooth peaks and dips, are left out.", "A reflectance is a flat surface's at normal incidence, and the colour is that of its mirror reflection in daylight. They and ε are means over polarisations. The film is free-standing and has that mean ε, and the sunlight is AM1.5G. The sphere is far smaller than the wavelength, and a value for a range is a mean over photon energy. The dip is the lowest clear local minimum from 390 to 750 nm, and its place is only rough.", "The lowest plasmon is taken as the first energy at which ε₁ rises through zero with an ε₂ under 2, or under 5 if that zero is sharp. The strongest peak of energy loss can lie far higher. Over 8 eV ε₁ often grazes zero, so the plasmon can be many eV wide, and another zero could have counted. Its energy hasn't been tested against measurement."], "values": {"unscreened_plasma_energy_of_free_electrons_eV": 3.74, "least_unscreened_plasma_energy_over_polarisations_eV": 1.93, "polarisation_of_plasmon_and_onset": "along a", "lowest_plasmon_eV": 11.5, "interband_onset_eV": null, "reflectance_percent": {"450 nm": 40, "550 nm": 42, "633 nm": 34, "650 nm": 33}, "permittivity_at_633_nm": {"ε1": 6.5, "ε2": 10}, "dip_in_reflectance": {"wavelength_nm": 670, "reflectance_percent": 33}, "interband_ε2": {"0.5 eV": 35, "0.75 eV": 28, "1 eV": 26, "1.25 eV": 14, "1.5 eV": 8.6, "2 eV": 11, "3 eV": 11, "5 eV": 6.4}, "colour_CIELAB": {"L*": 70, "a*": -8, "b*": 0, "C*": 8}, "sunlight_absorbed_by_an_opaque_piece_percent": 51, "daylight_through_a_10_nm_film_percent": 31, "width_of_hyperbolic_range_eV": 0.0, "absorption_of_a_small_sphere_in_water_um2_per_um3": {"400 to 700 nm": 15, "700 to 1350 nm": 11}, "mean_interband_ε2_from_800_to_2500_nm": 22}, "structure": {"cell": {"a": 8.844, "b": 10.026, "c": 15.101}, "sites": [["Ba", "8f", 0.25, 0.25, 0.25], ["Ba", "8h", 0, 0.2426, 0], ["Ga", "8i", 0, 0, 0.3346], ["Ge", "8i", 0, 0, 0.1682], ["Ge", "16n", 0.2442, 0, 0.4158]], "relaxed_in": "r²SCAN", "starting_structure": "a calculated one from the Alexandria database"}, "ground_state": {"method": "r²SCAN", "program": "dft", "energy_above_hull_meV_per_atom": 62, "magnetic_order": "none"}, "notes_on_the_results": {"notes": ["The free electrons' plasma energy is 3.74 eV (4.6 along a, 1.9 along b and 4.1 along c). The plasmon is given for light polarised along a, where the crystal conducts best. That polarisation's ε₁ first rises through zero at 1.64 eV, but with an ε₂ of 9.6 that is too damped to count as a plasmon. The lowest zero that is sharp, or has little loss, is the plasmon at 11.50 eV.", "Up to 8 eV, the mean ε₂ of the transitions between bands has local peaks of 16 at 2.3 eV and 13 at 3.2 eV. For light polarised along a, the ε₂ of the transitions between bands is already over 1 at 0.3 eV, the lowest energy that is looked at, so no onset is given. A clear window, in which it stays under 1 just above the plasmon, is looked for only where the plasmon lies under 5 eV.", "At 633 nm, by axis, ε is 5.7 + 13i along a, 2.9 + 3.8i along b and 11 + 13i along c. Depending on the polarisation, it reflects 41% along a, 19% along b and 42% along c, a contrast of 23 points.", "Between 0.5 and 5 eV, a small sphere of it in water absorbs with its most prominent peak at 1.57 eV, where its cross-section for each volume is 19 μm² per μm³ and ε is −1.6 + 6.1i for the polarisation that absorbs most. By 5 eV that cross-section has risen further, to 70. The sphere's plasmon needs ε₁ near −3.5 and a small ε₂.", "From 3.16 eV to 5.71 eV, ε₁ is negative for one polarisation and positive for another, and that is the widest of several such stretches. But to count as hyperbolic it has to be larger in size than ε₂ in both, and no such range is 0.05 eV wide. Within that stretch it comes nearest at 4.38 eV, where ε is −4.5 + 7.2i along a, 5.0 + 7.9i along b and −4.6 + 7.6i along c."]}, "run_times": {"this_property": ["r²SCAN single point with independent-particle optics (12 atoms, 192 k-points, 48-point k-mesh for the optics, 190 bands, k·p interpolation between the k-points): 4.6 min on 4 vCPUs (Intel Xeon)."]}}